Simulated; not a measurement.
{"formula": "Ba3Sr6Ca", "space_group": "P2_1/m", "property": "electric field gradients and quadrupole couplings", "method": {"name": "r²SCAN", "program": "dft", "known_error": "In our tests on 74 crystals, none a known magnet or with a U, 83 quadrupole couplings lay typically 10% from the measured ones, but small ones can be far off, and in four salts with nearly degenerate d orbitals Fe's Mössbauer splittings were mostly 1.6 to 3 times too large."}, "notes": ["The gradients are for atoms at rest. Vzz is the tensor's principal value of largest size. A coupling is the size of eQVzz/h, for the isotope's tabulated quadrupole moment Q (Stone, IAEA, INDC(NDS)-0833, 2021). A site's number counts its element's sites in the structure's order.", "The gradients are those of the magnetic state, whose order, uneven filling of the orbitals or slight distortion can give a site a gradient or an asymmetry that the structure's symmetry forbids. Where it makes a site's atoms differ, the largest is given. An NQR line leaves out the hyperfine field of that order, which would split it."], "caution": "Some of these results are doubtful; see the notes after them.", "values": {"sites": {"Ba1": {"Vzz_1e21_V_per_m2": 2.41, "asymmetry": 0.14, "Vzz_axis": "along b", "isotope": "137Ba", "quadrupole_coupling_size_MHz": 13.7, "highest_NQR_line_MHz": 6.89}, "Ba2": {"Vzz_1e21_V_per_m2": -1.56, "asymmetry": 0.49, "isotope": "137Ba", "quadrupole_coupling_size_MHz": 8.92, "highest_NQR_line_MHz": 4.64}, "Ba3": {"Vzz_1e21_V_per_m2": 2.34, "asymmetry": 0.53, "Vzz_axis": "along b", "isotope": "137Ba", "quadrupole_coupling_size_MHz": 13.4, "highest_NQR_line_MHz": 7.0}, "Sr1": {"Vzz_1e21_V_per_m2": 0.85, "asymmetry": 0.93, "isotope": "87Sr", "quadrupole_coupling_size_MHz": 6.26, "highest_NQR_line_MHz": 0.966}, "Sr2": {"Vzz_1e21_V_per_m2": -0.87, "asymmetry": 0.78, "isotope": "87Sr", "quadrupole_coupling_size_MHz": 6.43, "highest_NQR_line_MHz": 1.02}, "Sr3": {"Vzz_1e21_V_per_m2": 1.01, "asymmetry": 0.86, "isotope": "87Sr", "quadrupole_coupling_size_MHz": 7.43, "highest_NQR_line_MHz": 1.16}, "Sr4": {"Vzz_1e21_V_per_m2": 1.13, "asymmetry": 0.79, "isotope": "87Sr", "quadrupole_coupling_size_MHz": 8.33, "highest_NQR_line_MHz": 1.32}, "Sr5": {"Vzz_1e21_V_per_m2": -0.87, "asymmetry": 0.82, "isotope": "87Sr", "quadrupole_coupling_size_MHz": 6.42, "highest_NQR_line_MHz": 1.01}, "Sr6": {"Vzz_1e21_V_per_m2": 1.61, "asymmetry": 0.27, "isotope": "87Sr", "quadrupole_coupling_size_MHz": 11.9, "highest_NQR_line_MHz": 1.97}, "Ca": {"Vzz_1e21_V_per_m2": 0.4, "asymmetry": 0.5, "isotope": "43Ca", "quadrupole_coupling_size_MHz": 0.391, "highest_NQR_line_MHz": 0.082}}}, "structure": {"cell": {"a": 11.538, "b": 7.024, "c": 15.132, "beta": 109.35}, "sites": [["Ba", "2e", 0.0962, 0.25, 0.2344], ["Ba", "2e", 0.3005, 0.25, 0.0293], ["Ba", "2e", 0.6935, 0.25, 0.6287], ["Sr", "2e", 0.0993, 0.25, 0.7246], ["Sr", "2e", 0.2904, 0.25, 0.5349], ["Sr", "2e", 0.4995, 0.25, 0.8322], ["Sr", "2e", 0.509, 0.25, 0.3348], ["Sr", "2e", 0.7034, 0.25, 0.1409], ["Sr", "2e", 0.9005, 0.25, 0.9329], ["Ca", "2e", 0.9033, 0.25, 0.4366]], "relaxed_in": "r²SCAN", "starting_structure": "a calculated one from the Alexandria database"}, "ground_state": {"method": "r²SCAN", "program": "dft", "energy_above_hull_meV_per_atom": 0, "magnetic_order": "ferromagnetic", "kind_of_order_is_decided_in_this_method": false}, "notes_on_the_results": {"notes": ["At Sr1, Sr2, Sr3, Sr4, Sr5, Sr6 and Ca, a coarser mesh of k-points may change the gradient by up to a quarter, or by 0.04 × 10²¹ V/m² where it is small.", "Where the asymmetry is near 1, Vzz's sign and axis say little.", "The remaining notes are on the crystal's structure and ground state.", "The magnetic order is undecided, since no order with opposed spins was tried. DFT often gives a metal weak moments that the real one lacks, so this one's may not be real."]}, "run_times": {"this_property": ["r²SCAN single point with electric field gradients, 2 runs (20 atoms, spin-polarised): 20 min (96 k-points) and 27 min (180 k-points) on 32 vCPUs."]}}